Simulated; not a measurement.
{"formula": "K2Mg2AsP", "space_group": "P4mm", "property": "point defect", "of": {"defect": "Al on Mg's site"}, "method": {"name": "DD-RSH-CAM supercell at one k-point, with the atoms held where r²SCAN+rVV10 left them after a search in PBEsol, and corrected for its size", "program": "VASP 6.6.1, with our DFT code for the band gap and the permittivities, and pydefect 0.10.1 for the correction", "known_error": "Seventeen donors' levels were 0.19 eV from measured ones on average, but the six deeper than 0.1 eV were 0.4 off and the worst 1.7."}, "notes": ["Charges from +1 to −1 were calculated, in a supercell of 48 atoms whose images lie 11.8 Å apart. There, at one mean-value k-point, away from Γ, VASP relaxed ten defect structures with PBEsol, and then, with r²SCAN+rVV10, the best at each charge that the defect held. A relaxation stops, often at its first step in the second functional, once it is predicted to gain under 4 meV more in the first or 8 meV in the second, and that gain is counted. One that runs out of steps may have up to 50 meV left. The size correction (after Kumagai and Oba) uses a static permittivity of 8.2 to 11.2 by axis.", "Only the nearest neighbours are listed, so longer bonds may be left out.", "A shallow level's depth isn't the hybrid's own, since the model takes its mass and permittivity from the study in r²SCAN.", "The remaining notes are on the crystal's structure and ground state.", "The gap in r²SCAN+rVV10 is typically 20 to 30% too narrow, by our tests."], "caution": "Some of these results are doubtful; see the notes after them.", "structure": {"cell": {"a": 4.481, "c": 7.607}, "sites": [["K", "1a", 0, 0, 0], ["K", "1b", 0.5, 0.5, 0.2791], ["Mg", "2c", 0.5, 0, 0.645], ["As", "1a", 0, 0, 0.4495], ["P", "1b", 0.5, 0.5, 0.8278]], "relaxed_in": "r²SCAN+rVV10", "starting_structure": "a calculated one from the Open Quantum Materials Database"}, "values": {"host_band_gap_eV": 2.69, "stable_charges": [1, 0], "transition_levels": [{"charges": "+1/0", "above_valence_band_eV": 2.66, "below_conduction_band_eV": 0.03, "kind": "shallow donor"}]}, "ground_state": {"method": "r²SCAN+rVV10", "program": "our DFT code", "energy_above_hull_meV_per_atom": 2, "magnetic_order": "none"}, "notes_on_the_results": {"notes": ["VASP then ran DD-RSH-CAM on two of the defect's structures and on the perfect cell, with the atoms held. Those are the states that were stable in r²SCAN or might become so, and the hybrid hasn't tested any other charge. The valence-band top is the perfect cell's highest level, moved by r²SCAN's step from its k-point to the true top, and the gap of 2.7 eV is DD-RSH-CAM's by our DFT code. DD-RSH-CAM's share of exact exchange falls from 100% at short range to 18% at long range, which is the inverse of the crystal's electronic permittivity, and is half way between at 0.4 Å.", "As the Fermi level rises through the gap, the defect's charge goes from +1 to 0. (+1/0) is shallow: no deeper state of its electron was found, and a hydrogen-like model with a calculated band mass of 0.21 free-electron masses binds it by roughly 0.028 eV. No negative state was found to be stable in the gap.", "Counting from the valence-band top, the study from r²SCAN+rVV10's energies, in HSE06's gap of 2.3 eV, has (+1/0) shallow, about 0.028 eV from the conduction-band bottom by a hydrogen-like model.", "At a charge of +1, it has 2 P at 2.47 Å, 2 As at 2.56 Å and 4 Mg at 3.19 Å, where Mg had 2 P at 2.64 Å, 2 As at 2.69 Å and 4 Mg at 3.17 Å.", "In DD-RSH-CAM some of the charge is in a band at a charge of 0, so that state is left out.", "At a charge of −1 the extra electrons spread widely from each of the search's usual starting structures that settled in PBEsol, whose conduction band lies too low. So four distorted starting structures were relaxed again at a k-point where that band lies 0.33 eV higher. None gave a settled structure with those electrons localised in the gap. A DX centre isn't ruled out.", "These further numbers aren't settled. A state at a charge of 0 isn't counted, since some of the charge is in a band. If it is counted, then by DD-RSH-CAM's own states, at +1 and 0, (+1/0) lies 0.16 eV inside the conduction band. The energy of so spread an electron depends on the cell. At its one k-point, the perfect crystal's lowest empty level lies 0.78 eV above the conduction-band bottom, and the electron gains up to 0.30 eV by exchange with itself."]}, "run_times": {"this_property": ["Our DFT code, r²SCAN DFPT permittivity and Born charges with their ground state (6 atoms, 100 k-points, further k-points of its own for the field's response): 42 s on 4 vCPUs (Intel Xeon).", "Our DFT code, RPA@r²SCAN dielectric matrix at one q-point with its ground state (6 atoms, 4 k-points, 637 empty bands, 150 eV screening cutoff): 10 s on 16 vCPUs (Intel Xeon).", "Our DFT code, DD-RSH-CAM single point (6 atoms, 75 k-points): 11 s on 16 vCPUs (AMD EPYC).", "Our DFT code, DD-RSH-CAM's screened stand-in single point with band energies (6 atoms, 75 k-points, bands at 1 k-point): 28 s on 16 vCPUs (Intel Xeon).", "Our DFT code, r²SCAN single point, 2 runs (6 atoms): 7 s (75 k-points) and 12 s (294 k-points) on 4 vCPUs (Intel Xeon).", "Our DFT code, r²SCAN single point with band energies, 3 runs (6 atoms): from 5 s (128 k-points, bands at 4 k-points) to 18 s (75 k-points, bands at 64 k-points) on 4 vCPUs, summing to 29 s.", "Our DFT code, HSE06 single point with band energies (6 atoms, 75 k-points, bands at 2 k-points): 14 s on 16 vCPUs (AMD EPYC).", "Our DFT code, r²SCAN DFPT Γ-point phonons, permittivity and Born charges with their ground state (6 atoms, 100 k-points, further k-points of its own for the field's response): 39 s on 4 vCPUs (AMD EPYC).", "pydefect, finite-size charge corrections, 10 runs: 2 to 3 s each on 4 vCPUs (AMD EPYC), summing to 22 s.", "Its runs, timed or not, include those on the perfect crystal, and the semilocal search for the defect's structures."]}}